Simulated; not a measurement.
{"formula": "LaP3O9", "space_group": "C222_1", "property": "shifts of the vibrations at Γ with pressure", "method": {"name": "harmonic modes at Γ, from force constants by perturbation theory in r²SCAN, in cells with 2% less and more volume, with the shape and atoms relaxed", "program": "The DFT code, with our own scripts for the modes and their slopes", "known_error": "In our tests on 14 insulators without moments, half of 62 measured slopes, all under 10 cm⁻¹ per GPa, were met within 0.4, and nine in ten within 1.1."}, "notes": ["A Grüneisen parameter is −d ln ν/d ln V, and a slope is that times the frequency over the bulk modulus, both at zero pressure and 0 K.", "Under 50 cm⁻¹ neither a Grüneisen parameter nor a slope counts as a value, since a small error in the forces can change them much.", "In our tests, two codes' Grüneisen parameters differed by up to 0.15 for lines above 170 cm⁻¹, and mostly by up to 0.4 for those from 90 to 150, and none under 90 was compared. For a line near 90 cm⁻¹ that pressure softens fast, they were −5.9 and −4.4.", "Polar modes are taken at their transverse frequencies.", "Wavevectors q are in the reciprocal axes of the conventional cell.", "The remaining notes are on the crystal's structure and ground state.", "The gap in r²SCAN is typically 20 to 30% too narrow, by our tests."], "caution": "Some of these results are doubtful; see the notes after them.", "structure": {"cell": {"a": 8.678, "b": 11.314, "c": 7.424}, "sites": [["La", "4a", 0.1267, 0, 0], ["P", "4a", 0.7475, 0, 0], ["P", "8c", 0.0075, 0.3262, 0.451], ["O", "4b", 0, 0.3768, 0.25], ["O", "8c", 0.0231, 0.1976, 0.0438], ["O", "8c", 0.1384, 0.3916, 0.96], ["O", "8c", 0.15, 0.3725, 0.5356], ["O", "8c", 0.1563, 0.0194, 0.6658]], "relaxed_in": "r²SCAN", "starting_structure": "a measured one from the Crystallography Open Database"}, "values": {"highest_mode_slope_cm-1_per_GPa": 6.4, "highest_mode_gruneisen_parameter": 0.34, "least_gruneisen_parameter_of_modes_from_50_cm-1": -0.2, "modes": [{"frequency_cm-1": 36, "symmetry": "B2", "allowed_in": "Raman and infrared", "gruneisen_parameter": null, "slope_cm-1_per_GPa": null, "kinetic_energy_and_motion": "O 92%"}, {"frequency_cm-1": 39, "symmetry": "B1", "allowed_in": "Raman and infrared", "gruneisen_parameter": null, "slope_cm-1_per_GPa": null, "kinetic_energy_and_motion": "O 48%, La 32%, P 20%"}, {"frequency_cm-1": 47, "symmetry": "B1", "allowed_in": "Raman and infrared", "gruneisen_parameter": null, "slope_cm-1_per_GPa": null, "kinetic_energy_and_motion": "O 89%"}, {"frequency_cm-1": 55, "symmetry": "B3", "allowed_in": "Raman and infrared", "gruneisen_parameter": 2.2, "slope_cm-1_per_GPa": 1.8, "kinetic_energy_and_motion": "O 70%, P 30%"}, {"frequency_cm-1": 80, "symmetry": "A", "allowed_in": "Raman", "gruneisen_parameter": -0.2, "slope_cm-1_per_GPa": -0.2, "kinetic_energy_and_motion": "La 50%, O 33%, P 17%"}, {"frequency_cm-1": 82, "symmetry": "B1", "allowed_in": "Raman and infrared", "gruneisen_parameter": 1.4, "slope_cm-1_per_GPa": 1.6, "kinetic_energy_and_motion": "O 64%, P 20%, La 15%"}, {"frequency_cm-1": 99, "symmetry": "B1", "allowed_in": "Raman and infrared", "gruneisen_parameter": -0.2, "slope_cm-1_per_GPa": -0.3, "kinetic_energy_and_motion": "O 44%, La 37%, P 20%"}, {"frequency_cm-1": 103, "symmetry": "B2", "allowed_in": "Raman and infrared", "gruneisen_parameter": 1.1, "slope_cm-1_per_GPa": 1.7, "kinetic_energy_and_motion": "La 71%, O 19%"}, {"frequency_cm-1": 120, "symmetry": "B3", "allowed_in": "Raman and infrared", "gruneisen_parameter": 2.0, "slope_cm-1_per_GPa": 3.6, "kinetic_energy_and_motion": "O 77%"}, {"frequency_cm-1": 121, "symmetry": "B1", "allowed_in": "Raman and infrared", "gruneisen_parameter": 2.1, "slope_cm-1_per_GPa": 3.8, "kinetic_energy_and_motion": "O 70%, La 19%"}, {"frequency_cm-1": 133, "symmetry": "B2", "allowed_in": "Raman and infrared", "gruneisen_parameter": -0.2, "slope_cm-1_per_GPa": -0.4, "kinetic_energy_and_motion": "O 55%, La 25%, P 20%"}, {"frequency_cm-1": 141, "symmetry": "A", "allowed_in": "Raman", "gruneisen_parameter": 1.3, "slope_cm-1_per_GPa": 2.8, "kinetic_energy_and_motion": "O 53%, La 31%, P 16%"}, {"frequency_cm-1": 154, "symmetry": "A", "allowed_in": "Raman", "gruneisen_parameter": 2.1, "slope_cm-1_per_GPa": 4.8, "kinetic_energy_and_motion": "O 90%"}, {"frequency_cm-1": 159, "symmetry": "B3", "allowed_in": "Raman and infrared", "gruneisen_parameter": 1.1, "slope_cm-1_per_GPa": 2.5, "kinetic_energy_and_motion": "O 61%, La 29%"}, {"frequency_cm-1": 160, "symmetry": "B2", "allowed_in": "Raman and infrared", "gruneisen_parameter": 2.1, "slope_cm-1_per_GPa": 5.1, "kinetic_energy_and_motion": "O 91%"}, {"frequency_cm-1": 186, "symmetry": "B1", "allowed_in": "Raman and infrared", "gruneisen_parameter": 1.38, "slope_cm-1_per_GPa": 3.8, "kinetic_energy_and_motion": "O 56%, La 36%"}, {"frequency_cm-1": 194, "symmetry": "B2", "allowed_in": "Raman and infrared", "gruneisen_parameter": 2.07, "slope_cm-1_per_GPa": 6.0, "kinetic_energy_and_motion": "O 57%, La 33%"}, {"frequency_cm-1": 205, "symmetry": "B1", "allowed_in": "Raman and infrared", "gruneisen_parameter": 3.52, "slope_cm-1_per_GPa": 10.7, "kinetic_energy_and_motion": "O 74%"}, {"frequency_cm-1": 210, "symmetry": "B2", "allowed_in": "Raman and infrared", "gruneisen_parameter": 3.48, "slope_cm-1_per_GPa": 10.8, "kinetic_energy_and_motion": "O 62%, La 25%"}, {"frequency_cm-1": 210, "symmetry": "B3", "allowed_in": "Raman and infrared", "gruneisen_parameter": 0.75, "slope_cm-1_per_GPa": 2.3, "kinetic_energy_and_motion": "O 76%, La 19%"}, {"frequency_cm-1": 216, "symmetry": "A", "allowed_in": "Raman", "gruneisen_parameter": 0.94, "slope_cm-1_per_GPa": 3.0, "kinetic_energy_and_motion": "O 72%, La 16%"}, {"frequency_cm-1": 234, "symmetry": "A", "allowed_in": "Raman", "gruneisen_parameter": 0.04, "slope_cm-1_per_GPa": 0.1, "kinetic_energy_and_motion": "O 87%"}, {"frequency_cm-1": 263, "symmetry": "B3", "allowed_in": "Raman and infrared", "gruneisen_parameter": 0.1, "slope_cm-1_per_GPa": 0.4, "kinetic_energy_and_motion": "O 96%"}, {"frequency_cm-1": 269, "symmetry": "B2", "allowed_in": "Raman and infrared", "gruneisen_parameter": 0.72, "slope_cm-1_per_GPa": 2.9, "kinetic_energy_and_motion": "O 74%, P 24%"}, {"frequency_cm-1": 271, "symmetry": "B1", "allowed_in": "Raman and infrared", "gruneisen_parameter": 0.33, "slope_cm-1_per_GPa": 1.3, "kinetic_energy_and_motion": "O 87%"}, {"frequency_cm-1": 283, "symmetry": "A", "allowed_in": "Raman", "gruneisen_parameter": 0.46, "slope_cm-1_per_GPa": 1.9, "kinetic_energy_and_motion": "O 91%"}, {"frequency_cm-1": 288, "symmetry": "B3", "allowed_in": "Raman and infrared", "gruneisen_parameter": -0.01, "slope_cm-1_per_GPa": -0.1, "kinetic_energy_and_motion": "O 81%, P 18%"}, {"frequency_cm-1": 316, "symmetry": "B2", "allowed_in": "Raman and infrared", "gruneisen_parameter": -0.02, "slope_cm-1_per_GPa": -0.1, "kinetic_energy_and_motion": "O 91%"}, {"frequency_cm-1": 332, "symmetry": "A", "allowed_in": "Raman", "gruneisen_parameter": 0.31, "slope_cm-1_per_GPa": 1.5, "kinetic_energy_and_motion": "O 88%"}, {"frequency_cm-1": 335, "symmetry": "B1", "allowed_in": "Raman and infrared", "gruneisen_parameter": 0.27, "slope_cm-1_per_GPa": 1.3, "kinetic_energy_and_motion": "O 89%"}, {"frequency_cm-1": 338, "symmetry": "B3", "allowed_in": "Raman and infrared", "gruneisen_parameter": 0.39, "slope_cm-1_per_GPa": 1.9, "kinetic_energy_and_motion": "O 85%"}, {"frequency_cm-1": 349, "symmetry": "B3", "allowed_in": "Raman and infrared", "gruneisen_parameter": 0.21, "slope_cm-1_per_GPa": 1.1, "kinetic_energy_and_motion": "O 92%"}, {"frequency_cm-1": 349, "symmetry": "A", "allowed_in": "Raman", "gruneisen_parameter": 0.3, "slope_cm-1_per_GPa": 1.6, "kinetic_energy_and_motion": "O 86%"}, {"frequency_cm-1": 355, "symmetry": "B2", "allowed_in": "Raman and infrared", "gruneisen_parameter": 0.5, "slope_cm-1_per_GPa": 2.6, "kinetic_energy_and_motion": "O 90%"}, {"frequency_cm-1": 373, "symmetry": "B1", "allowed_in": "Raman and infrared", "gruneisen_parameter": 0.27, "slope_cm-1_per_GPa": 1.5, "kinetic_energy_and_motion": "O 87%"}, {"frequency_cm-1": 401, "symmetry": "B2", "allowed_in": "Raman and infrared", "gruneisen_parameter": 0.39, "slope_cm-1_per_GPa": 2.3, "kinetic_energy_and_motion": "O 85%"}, {"frequency_cm-1": 432, "symmetry": "A", "allowed_in": "Raman", "gruneisen_parameter": 0.38, "slope_cm-1_per_GPa": 2.4, "kinetic_energy_and_motion": "O 95%"}, {"frequency_cm-1": 448, "symmetry": "B1", "allowed_in": "Raman and infrared", "gruneisen_parameter": 0.12, "slope_cm-1_per_GPa": 0.8, "kinetic_energy_and_motion": "O 57%, P 43%"}, {"frequency_cm-1": 460, "symmetry": "A", "allowed_in": "Raman", "gruneisen_parameter": 0.5, "slope_cm-1_per_GPa": 3.4, "kinetic_energy_and_motion": "O 81%, P 18%"}, {"frequency_cm-1": 460, "symmetry": "B1", "allowed_in": "Raman and infrared", "gruneisen_parameter": 0.01, "slope_cm-1_per_GPa": 0.1, "kinetic_energy_and_motion": "O 62%, P 37%"}, {"frequency_cm-1": 462, "symmetry": "B2", "allowed_in": "Raman and infrared", "gruneisen_parameter": -0.02, "slope_cm-1_per_GPa": -0.2, "kinetic_energy_and_motion": "O 58%, P 41%"}, {"frequency_cm-1": 464, "symmetry": "B3", "allowed_in": "Raman and infrared", "gruneisen_parameter": 0.14, "slope_cm-1_per_GPa": 0.9, "kinetic_energy_and_motion": "O 80%, P 20%"}, {"frequency_cm-1": 489, "symmetry": "B1", "allowed_in": "Raman and infrared", "gruneisen_parameter": 0.13, "slope_cm-1_per_GPa": 1.0, "kinetic_energy_and_motion": "O 66%, P 33%"}, {"frequency_cm-1": 494, "symmetry": "B3", "allowed_in": "Raman and infrared", "gruneisen_parameter": 0.36, "slope_cm-1_per_GPa": 2.6, "kinetic_energy_and_motion": "O 75%, P 25%"}, {"frequency_cm-1": 515, "symmetry": "B3", "allowed_in": "Raman and infrared", "gruneisen_parameter": 0.18, "slope_cm-1_per_GPa": 1.4, "kinetic_energy_and_motion": "O 68%, P 31%"}, {"frequency_cm-1": 524, "symmetry": "B2", "allowed_in": "Raman and infrared", "gruneisen_parameter": 0.28, "slope_cm-1_per_GPa": 2.2, "kinetic_energy_and_motion": "O 69%, P 30%"}, {"frequency_cm-1": 527, "symmetry": "A", "allowed_in": "Raman", "gruneisen_parameter": 0.37, "slope_cm-1_per_GPa": 2.9, "kinetic_energy_and_motion": "O 76%, P 24%"}, {"frequency_cm-1": 553, "symmetry": "B3", "allowed_in": "Raman and infrared", "gruneisen_parameter": 0.44, "slope_cm-1_per_GPa": 3.6, "kinetic_energy_and_motion": "O 75%, P 25%"}, {"frequency_cm-1": 553, "symmetry": "B2", "allowed_in": "Raman and infrared", "gruneisen_parameter": 0.41, "slope_cm-1_per_GPa": 3.4, "kinetic_energy_and_motion": "O 73%, P 27%"}, {"frequency_cm-1": 554, "symmetry": "A", "allowed_in": "Raman", "gruneisen_parameter": 0.37, "slope_cm-1_per_GPa": 3.0, "kinetic_energy_and_motion": "O 73%, P 27%"}, {"frequency_cm-1": 563, "symmetry": "B1", "allowed_in": "Raman and infrared", "gruneisen_parameter": 0.35, "slope_cm-1_per_GPa": 3.0, "kinetic_energy_and_motion": "O 74%, P 26%"}, {"frequency_cm-1": 673, "symmetry": "B3", "allowed_in": "Raman and infrared", "gruneisen_parameter": 0.45, "slope_cm-1_per_GPa": 4.5, "kinetic_energy_and_motion": "P 54%, O 46%"}, {"frequency_cm-1": 678, "symmetry": "A", "allowed_in": "Raman", "gruneisen_parameter": 0.48, "slope_cm-1_per_GPa": 4.9, "kinetic_energy_and_motion": "O 51%, P 49%"}, {"frequency_cm-1": 703, "symmetry": "B2", "allowed_in": "Raman and infrared", "gruneisen_parameter": 0.42, "slope_cm-1_per_GPa": 4.3, "kinetic_energy_and_motion": "P 52%, O 48%"}, {"frequency_cm-1": 738, "symmetry": "A", "allowed_in": "Raman", "gruneisen_parameter": 0.34, "slope_cm-1_per_GPa": 3.8, "kinetic_energy_and_motion": "P 63%, O 37%"}, {"frequency_cm-1": 761, "symmetry": "B1", "allowed_in": "Raman and infrared", "gruneisen_parameter": 0.43, "slope_cm-1_per_GPa": 4.9, "kinetic_energy_and_motion": "P 62%, O 38%"}, {"frequency_cm-1": 802, "symmetry": "B2", "allowed_in": "Raman and infrared", "gruneisen_parameter": 0.43, "slope_cm-1_per_GPa": 5.0, "kinetic_energy_and_motion": "P 69%, O 31%; stretches P–O"}, {"frequency_cm-1": 934, "symmetry": "B1", "allowed_in": "Raman and infrared", "gruneisen_parameter": 0.17, "slope_cm-1_per_GPa": 2.4, "kinetic_energy_and_motion": "O 87%; stretches P–O"}, {"frequency_cm-1": 985, "symmetry": "B3", "allowed_in": "Raman and infrared", "gruneisen_parameter": 0.04, "slope_cm-1_per_GPa": 0.6, "kinetic_energy_and_motion": "O 81%, P 19%; stretches P–O"}, {"frequency_cm-1": 993, "symmetry": "B2", "allowed_in": "Raman and infrared", "gruneisen_parameter": 0.32, "slope_cm-1_per_GPa": 4.8, "kinetic_energy_and_motion": "O 80%, P 20%; stretches P–O"}, {"frequency_cm-1": 1040, "symmetry": "B1", "allowed_in": "Raman and infrared", "gruneisen_parameter": 0.08, "slope_cm-1_per_GPa": 1.2, "kinetic_energy_and_motion": "O 77%, P 23%; stretches P–O"}, {"frequency_cm-1": 1046, "symmetry": "A", "allowed_in": "Raman", "gruneisen_parameter": 0.22, "slope_cm-1_per_GPa": 3.4, "kinetic_energy_and_motion": "O 77%, P 23%; stretches P–O"}, {"frequency_cm-1": 1073, "symmetry": "B3", "allowed_in": "Raman and infrared", "gruneisen_parameter": 0.15, "slope_cm-1_per_GPa": 2.4, "kinetic_energy_and_motion": "O 97%; stretches P–O"}, {"frequency_cm-1": 1084, "symmetry": "A", "allowed_in": "Raman", "gruneisen_parameter": 0.36, "slope_cm-1_per_GPa": 5.8, "kinetic_energy_and_motion": "O 85%, P 15%; stretches P–O"}, {"frequency_cm-1": 1102, "symmetry": "B3", "allowed_in": "Raman and infrared", "gruneisen_parameter": 0.24, "slope_cm-1_per_GPa": 3.9, "kinetic_energy_and_motion": "O 70%, P 30%; stretches P–O"}, {"frequency_cm-1": 1122, "symmetry": "B1", "allowed_in": "Raman and infrared", "gruneisen_parameter": 0.31, "slope_cm-1_per_GPa": 5.2, "kinetic_energy_and_motion": "O 85%, P 15%; stretches P–O"}, {"frequency_cm-1": 1148, "symmetry": "B1", "allowed_in": "Raman and infrared", "gruneisen_parameter": 0.32, "slope_cm-1_per_GPa": 5.5, "kinetic_energy_and_motion": "O 56%, P 44%; stretches P–O"}, {"frequency_cm-1": 1149, "symmetry": "B3", "allowed_in": "Raman and infrared", "gruneisen_parameter": 0.36, "slope_cm-1_per_GPa": 6.1, "kinetic_energy_and_motion": "O 77%, P 23%; stretches P–O"}, {"frequency_cm-1": 1159, "symmetry": "B2", "allowed_in": "Raman and infrared", "gruneisen_parameter": 0.3, "slope_cm-1_per_GPa": 5.2, "kinetic_energy_and_motion": "O 73%, P 27%; stretches P–O"}, {"frequency_cm-1": 1171, "symmetry": "B2", "allowed_in": "Raman and infrared", "gruneisen_parameter": 0.32, "slope_cm-1_per_GPa": 5.5, "kinetic_energy_and_motion": "O 59%, P 41%; stretches P–O"}, {"frequency_cm-1": 1194, "symmetry": "A", "allowed_in": "Raman", "gruneisen_parameter": 0.35, "slope_cm-1_per_GPa": 6.1, "kinetic_energy_and_motion": "O 71%, P 29%; stretches P–O"}, {"frequency_cm-1": 1252, "symmetry": "B3", "allowed_in": "Raman and infrared", "gruneisen_parameter": 0.33, "slope_cm-1_per_GPa": 6.1, "kinetic_energy_and_motion": "O 55%, P 45%; stretches P–O"}, {"frequency_cm-1": 1260, "symmetry": "B1", "allowed_in": "Raman and infrared", "gruneisen_parameter": 0.32, "slope_cm-1_per_GPa": 6.0, "kinetic_energy_and_motion": "O 55%, P 45%; stretches P–O"}, {"frequency_cm-1": 1262, "symmetry": "A", "allowed_in": "Raman", "gruneisen_parameter": 0.35, "slope_cm-1_per_GPa": 6.6, "kinetic_energy_and_motion": "O 55%, P 45%; stretches P–O"}, {"frequency_cm-1": 1267, "symmetry": "B2", "allowed_in": "Raman and infrared", "gruneisen_parameter": 0.34, "slope_cm-1_per_GPa": 6.4, "kinetic_energy_and_motion": "O 54%, P 46%; stretches P–O"}], "bulk_modulus_GPa": 68, "percent_change_of_axes_for_1_percent_of_volume": {"a": 0.19, "b": 0.31, "c": 0.5}}, "ground_state": {"method": "r²SCAN", "program": "dft", "energy_above_hull_meV_per_atom": 0, "magnetic_order": "none"}, "notes_on_the_results": {"notes": ["Its harmonic spectrum, by frozen waves, has a mode of 17i cm⁻¹ at q = (1/3, 0, 0), so the crystal may distort at 0 K, and all of this is for the undistorted structure.", "The remaining notes are on the crystal's structure and ground state.", "Learned potentials relaxed some other structures of this formula and put them higher, and DFT didn't calculate them, so one may still be lower."]}, "run_times": {"this_property": ["r²SCAN relaxation in a fixed cell, 6 runs (26 atoms, 128 k-points): from 17 s (3 steps) to 41 s (7 steps) on 16 vCPUs (AMD EPYC), summing to 3.3 min.", "r²SCAN DFPT Γ-point phonons with their ground state, 3 runs (26 atoms, 36 k-points): 50 to 75 s each on 16 vCPUs (AMD EPYC), summing to 3.1 min.", "Together these used 1.7 vCPU-hours."]}}